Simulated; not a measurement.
{"formula": "ZnIn2Se2S2", "space_group": "P1", "property": "point defect", "of": {"defect": "Sn on In's site", "site": ["In", "1a", 0.5019, 0.4864, 0.0034]}, "method": {"name": "r²SCAN+rVV10 supercell at one k-point, searched from several starting structures in PBEsol, corrected for its size, and set against HSE06's band edges", "program": "VASP 6.6.1, with our DFT code for the band edges and the permittivity, and pydefect 0.10.1 for the correction"}, "notes": ["Charges from +1 to −1 were calculated, in a supercell of 49 atoms whose images lie 10.5 Å apart. There, at one mean-value k-point, away from Γ, VASP relaxed twelve defect structures with PBEsol, and then, with r²SCAN+rVV10, the best at each charge that the defect held. A relaxation stops, often at its first step in the second functional, once it is predicted to gain under 4 meV more in the first or 8 meV in the second, and that gain is counted. One that runs out of steps may have up to 50 meV left. The size correction (after Kumagai and Oba) uses a static permittivity of 9.3 to 10.2 by axis. Of two sites it is on the one that is lowest at a charge of +1, by 0.00 eV in PBEsol. Its other charges were started only there, and on another site its levels may differ.", "Only the nearest neighbours are listed, so longer bonds may be left out.", "The remaining notes are on the crystal's structure and ground state.", "The gap in r²SCAN+rVV10 is typically 20 to 30% too narrow, by our tests."], "caution": "Some of these results are doubtful; see the notes after them.", "values": {"host_band_gap_eV": 2.18, "stable_charges": [1, 0], "further_charges_may_be_stable": true, "transition_levels": [{"charges": "+1/0", "above_valence_band_eV": null, "below_conduction_band_eV": null}], "formation_energy_with_fermi_level_at_valence_band_top_eV": {"+1": -0.75, "0": null, "-1": 3.08}, "formation_energy_with_fermi_level_in_mid_gap_eV": 0.34, "growth_for_these_energies": {"favours_the_defect": "most", "chemical_potentials_from_elements_at_0_K_eV": {"Sn": -0.58, "In": -1.14}, "in_equilibrium_with": ["the phases into which the crystal would decompose, in its place", "solid ZnIn₂S₄ from the Materials Project", "solid ZnIn₂Se₄ from the Materials Project", "solid ZnS from the Materials Project", "solid SnSe₂ from the Materials Project", "solid SnSe from the Materials Project"]}, "unpaired_electrons": {"+1": 0, "0": 1}}, "structure": {"cell": {"a": 5.554, "b": 5.603, "c": 6.878, "alpha": 113.34, "beta": 113.83, "gamma": 89.97}, "sites": [["Zn", "1a", 0, 0, 0], ["In", "1a", 0.5019, 0.4864, 0.0034], ["In", "1a", 0.7421, 0.2404, 0.5018], ["Se", "1a", 0.1322, 0.6447, 0.7328], ["Se", "1a", 0.9236, 0.8591, 0.2698], ["S", "1a", 0.3499, 0.3689, 0.2528], ["S", "1a", 0.6189, 0.0925, 0.7507]], "relaxed_in": "r²SCAN+rVV10", "starting_structure": "a calculated one from the Open Quantum Materials Database"}, "ground_state": {"method": "r²SCAN+rVV10", "program": "our DFT code", "energy_above_hull_meV_per_atom": 18, "magnetic_order": "none"}, "notes_on_the_results": {"notes": ["Aligned by the mean electrostatic potential, HSE06's valence-band top lies 0.31 eV below r²SCAN+rVV10's, and its conduction-band bottom 0.21 eV above r²SCAN+rVV10's, whose gap is 1.67 eV with the supercell's settings. Unless it is said below, a deep level stays put while those edges move, so its depth changes by that edge's shift.", "It isn't known whether the defect can turn negative.", "At a charge of +1, it has 2 S at 2.42 Å and 2 Se at 2.55 Å, where In had 2 S at 2.48 Å and 2 Se at 2.59 Å. At a charge of 0 the defect has the localised electron. 28% of its orbital is on one Sn, with 32% in all on two Se and 26% in all on two S nearby. The Sn's 2 bonds to S, of 2.42 Å, lengthen by 0.16 Å, and its 2 bonds to Se, of 2.55 Å, lengthen by 0.16 Å.", "At a charge of −1 it or the atoms near it can rearrange, but the best such structure that was found misses being stable by 0.02 eV where it comes nearest: it has 2 S at 2.73 to 2.79 Å and 2 Se at 2.84 to 2.87 Å, where In had 2 S at 2.48 Å and 2 Se at 2.59 Å.", "These energies put the crystal 18 meV per atom above its competing phases of other formulas, which is within the functional's error, so it is taken as level with them, which narrows the chemical potentials' range or fixes them.", "The following capture's numbers are only for information, and aren't settled, since the energy of one of its two charges isn't. At a charge of 0 the defect can capture a hole from the valence-band top, which frees 1.63 eV. The atoms then move, by 3.5 amu^½ Å in mass-weighted distance, and give 0.60 eV to phonons, so the emission peaks at 1.03 eV. Of that relaxation, 0.10 eV is the correction for the cell's size, mostly for the ions' polarisation beyond it. The motion and its forces are only those within the cell. By the forces that set off that motion, the phonons' mean energy is 26 meV, and so the Huang–Rhys factor is 23. That makes the band 0.30 eV wide at half its height in the cold, and 0.43 eV at 300 K. The two states' parabolas cross 0.44 eV up, which is the classical barrier to capture without light. Any error in HSE06's gap passes into these energies.", "At a charge of 0 the electron is loosely trapped. In our tests such ones came out up to 1.1 eV deeper than in HSE06, so that charge's energy and levels aren't settled.", "These numbers aren't settled, and are only for information. With the Fermi level at the valence-band top, the formation energy came out at 0.87 eV at a charge of 0. A localised carrier's energy is from an orbital of the distorted cell without it, and moves with its band edge from r²SCAN to HSE06. Counted from the valence-band top, the runs put the level (+1/0) at 1.63 eV.", "With the Fermi level less than 0.75 eV above the valence-band top its energy is below zero, so it would form until it had pushed the Fermi level back."], "on_the_method": {"known_error": "Twenty donors' levels were 0.15 eV from measured ones on average, but the seven deeper than 0.1 eV were 0.4 off and the worst 1.4; formation energies were 0.5 eV off for Schottky and Frenkel pairs, nearly all in halides, and a like calculation of neutral oxygen vacancies was 0.8 eV off."}}, "run_times": {"this_property": ["Our DFT code, r²SCAN single point (7 atoms, 4×4×4 k-mesh): 13 s on 4 vCPUs (AMD EPYC).", "Our DFT code, r²SCAN single point (7 atoms, 294 k-points): 16 s on 16 vCPUs (AMD EPYC).", "Our DFT code, r²SCAN single point with band energies (7 atoms, 4×4×4 k-mesh, bands at 202 k-points): 14 s on 16 vCPUs (AMD EPYC).", "Our DFT code, r²SCAN single point with band energies (7 atoms, 4×4×4 k-mesh, bands at 7 k-points): 12 s on 4 vCPUs (AMD EPYC).", "Our DFT code, HSE06 single point (7 atoms, 4×4×4 k-mesh): 50 s on 16 vCPUs (AMD EPYC).", "Our DFT code, r²SCAN single point with band energies (7 atoms, 150 k-points, bands at 4 k-points): 27 s on 4 vCPUs (Intel Xeon).", "Our DFT code, r²SCAN DFPT Γ-point phonons, permittivity and Born charges with their ground state (7 atoms, 96 k-points, 294-point k-mesh for the density and further k-points of its own for the field's response): 85 s on 16 vCPUs (AMD EPYC).", "pydefect, finite-size charge corrections, 17 runs: 2 to 3 s each on 4 vCPUs, summing to 41 s.", "Its runs, timed or not, include those on the perfect crystal, and any on an element, but not those behind its hull of competing phases."]}}